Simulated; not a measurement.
{"formula": "CsPbErCl6", "space_group": "P312", "property": "refractive index and optical absorption", "method": {"name": "r²SCAN+rVV10 by independent particles, moved to HSE06's gap, without excitons, local fields, phonons or spin–orbit coupling", "program": "our DFT code", "known_error": "We have no test with 4f electrons held in the core, and in our tests on 54 other crystals with direct gaps over 1.2 eV, it missed the refractive index measured below the gap by 3% on average."}, "notes": ["The 4f electrons of Er are held in the core, so every transition from or to them is missing, and the real crystal can absorb light below these onsets.", "The onsets share the error of HSE06's gap. In our tests on ten halides of Tl or Pb, HSE06 without spin–orbit coupling missed the measured gap by 0.3 eV on average, either way.", "In our tests on five halides of Tl or Pb, HSE06's gap with the coupling was 0.4 to 1.0 eV narrower than the measured one.", "Coordinates of k are in the reciprocal axes of the conventional cell.", "The remaining notes are on the crystal's structure and ground state.", "Er is calculated as trivalent, with its 4f electrons held in the core, so their moment and levels are left out. Its PAW file is pslibrary's, regenerated with an added f projector that was set by agreement with VASP.", "The gap in r²SCAN+rVV10 is usually too narrow, but the 4f levels that are left out, above all Pr's and Tb's, can really lie inside a wide gap, and make the real one narrower still.", "With spin–orbit coupling a gap in r²SCAN+rVV10 is usually too narrow, so it needn't be nearer the real one than the gap without.", "The ground state's values with spin–orbit coupling are our DFT code's without it, plus the changes that VASP finds in r²SCAN, since our DFT code can't add it with our PAW files that hold 4f electrons in the core."], "caution": "Some of these results are doubtful; see the notes after them.", "values": {"refractive_index_at_long_wavelengths": 1.72, "electronic_permittivity": 2.94, "refractive_index_at_589_nm": 1.75, "refractive_index_at_589_nm_by_polarisation": {"across c": 1.76, "along c": 1.72}, "birefringence_at_long_wavelengths": 0.036, "birefringence_at_589_nm": 0.042, "abbe_number": 30, "onset_of_direct_absorption_at_1_per_μm_eV": 5.69, "onset_above_band_gap_eV": 0.14, "onset_of_direct_absorption_at_10_per_μm_eV": 5.72, "direct_absorption_at_589_nm_per_μm": 0, "efficiency_of_an_ideal_solar_cell_0.5_μm_thick_by_direct_absorption_percent": 0.0}, "structure": {"cell": {"a": 7.27, "c": 7.145}, "sites": [["Cs", "1a", 0, 0, 0], ["Pb", "1d", "1/3", "2/3", 0.5], ["Er", "1f", "2/3", "1/3", 0.5], ["Cl", "6l", 0.392, 0.0277, 0.7144]], "relaxed_in": "r²SCAN+rVV10", "starting_structure": "a calculated one from the Alexandria database"}, "ground_state": {"method": "r²SCAN+rVV10", "program": "our DFT code", "energy_above_hull_meV_per_atom": 58, "magnetic_order_without_4f_moments": "none"}, "notes_on_the_results": {"notes": ["Every transition is moved up by 0.60 eV, which makes the least direct gap 5.69 eV, as in HSE06. The band gap in HSE06 is 5.54 eV, and without phonons nothing is absorbed between the two.", "The transition across r²SCAN+rVV10's least direct gap, at a point near k = (0.33, 0.33, 0.25), is allowed: its Kane energy 2|p|²/m is 2.54 eV, as a mean over polarisations (3.8 across c and 0.00 along c).", "Up to 13 eV, the mean ε₂, smoothed by 0.1 eV, has peaks of 4.9 at 6.0 eV, 5.8 at 7.6 eV, 2.7 at 10.8 eV and 2.6 at 12.3 eV.", "Spin–orbit coupling, which is left out, narrows the least direct gap by an estimated 0.98 eV, and may move the onsets by as much.", "The remaining notes are on the crystal's structure and ground state.", "The ground state's band edges weren't searched for again with spin–orbit coupling, so its gap with that may be too wide."]}, "run_times": {"this_property": ["Our DFT code, HSE06 single point with band energies (9 atoms, 3×3×3 k-mesh, bands at 5 k-points): 82 s on 16 vCPUs (Intel Xeon).", "Our DFT code, r²SCAN+rVV10 single point with independent-particle optics (9 atoms, 4×4×4 k-mesh, 99 bands, k·p interpolation between the k-points): 52 s on 4 vCPUs (Intel Xeon).", "Our DFT code, r²SCAN+rVV10 single point with independent-particle optics (9 atoms, 4×4×4 k-mesh, 1 k-point for the optics, 35 empty bands): 34 s on 4 vCPUs (Intel Xeon).", "Together these used 28 vCPU-minutes."]}}